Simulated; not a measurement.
{"formula": "K2Ca(CO3)2", "space_group": "R-3m", "property": "band gap's change with temperature", "method": {"name": "the non-adiabatic theory of Allen, Heine and Cardona, with r²SCAN's electrons and harmonic phonons from displaced atoms in a supercell", "program": "VASP 6.6.1, with our DFT code for the Born charges and the electronic permittivity; UPET 0.3.1 for the learned potentials; phonopy 4.13.0 to test the phonons; and our own scripts for the force constants, the longest polar waves and Fröhlich's estimate", "known_error": "In our tests on tetrahedral group IV, III–V and II–VI semiconductors, 12 slopes near 300 K were typically 12% off measurement, mostly too gentle, and 15 zero-point shifts 40% off (most against the values in Miglio et al., arXiv:2011.12765), mostly too large in size, but other crystals may err far more: in LiH the method missed nearly all of the gap's measured fall from 0 to 300 K."}, "notes": ["Each shift, and each change of the cell, is from the static crystal, whose atoms are at rest. A band edge's shift is positive upward in energy. The edges' wave vectors are the ground state's, and a real or warm crystal may order its valleys otherwise. Excitons, spin–orbit coupling and the phonons' anharmonicity are left out.", "The phonons were calculated in one supercell, of 88 atoms and with one wave vector for its electrons, and interpolated to a mesh of 14×14×14, with a correction for longer polar waves.", "A broadening of the levels by 20 meV leaves the polar phonons' part of the slope unsure by about 20%, and usually too steep.", "Fröhlich's binding, αħω, is what the field of the polar phonons alone would give a carrier at its band edge, and is only for comparison. Its mass is the square of the mean of √m over directions and over the edge's bands, a polar phonon's energy from the edge.", "The remaining notes are on the crystal's structure and ground state.", "The gap in r²SCAN is typically 20 to 30% too narrow, by our tests."], "caution": "Some of these results are doubtful; see the notes after them.", "structure": {"cell": {"a": 5.381, "c": 17.994}, "sites": [["K", "6c", 0, 0, 0.2088], ["Ca", "3a", 0, 0, 0], ["C", "6c", 0, 0, 0.4125], ["O", "18h", 0.1382, 0.8618, 0.5871]], "relaxed_in": "r²SCAN", "starting_structure": "a measured one from the Crystallography Open Database"}, "values": {"slope_at_300_K_meV_per_K": null, "zero_point_shift_meV": null, "shift_at_300_K_meV": null, "change_from_0_to_300_K_meV": null, "band_gap_at_300_K_in_r²SCAN_eV": null, "by_vibrations_at_a_fixed_lattice": {"slope_at_300_K_meV_per_K": -0.98, "zero_point_shift_meV": -702, "shift_at_300_K_meV": -860}, "valence_edge_at_a_fixed_lattice": {"at": "Γ", "slope_at_300_K_meV_per_K": 0.5, "zero_point_shift_meV": 359, "shift_at_300_K_meV": 441}, "conduction_edge_at_a_fixed_lattice": {"at": "Γ", "slope_at_300_K_meV_per_K": -0.49, "zero_point_shift_meV": -343, "shift_at_300_K_meV": -419}, "frohlich_coupling": {"hole": 7.3, "electron": 4.3}, "frohlich_binding_meV": {"hole": 354, "electron": 214}, "frohlich_mass_m_e": {"hole": 2.5, "electron": 0.92}, "mean_electronic_permittivity": 2.5, "mean_static_permittivity": 6.6, "mean_polar_phonon_meV": 50, "mean_phonon_meV": 60, "rms_displacement_along_one_axis_pm": {"C": {"0 K": 5.4, "300 K": 9.6}, "O": {"0 K": 6.9, "300 K": 12.7}, "K": {"0 K": 6.1, "300 K": 12.8}, "Ca": {"0 K": 4.8, "300 K": 9.2}}}, "ground_state": {"method": "r²SCAN", "program": "our DFT code", "energy_above_hull_meV_per_atom": 0, "band_gap_eV": 5.14, "magnetic_order": "none"}, "notes_on_the_results": {"notes": ["The thermal expansion is left out, since in the learned potential PET-OMAD, which relaxes the structure in place of DFT, some modes change so steeply with strain that the approximation fails by 300 K, as it does near a soft mode or in a very anharmonic crystal.", "Taken at face value it gives a mean linear coefficient of 7.2 × 10⁻⁶/K.", "Without the expansion there are no totals, and the values at a fixed lattice aren't those of a real crystal.", "Halving that mesh moves the shifts at 0 and 300 K by 33 and 20 meV, and the slope by 0.05 meV/K.", "A hole couples so strongly that it may well trap itself, which this theory leaves out.", "In VASP's runs for the vibrations, the gap between the wave vectors of the ground state's edges is 5.13 eV before any shift."]}, "run_times": {"this_property": ["Our DFT code, r²SCAN single point (11 atoms, 108 k-points): 4 s on 4 vCPUs (AMD EPYC).", "Our DFT code, r²SCAN DFPT permittivity and Born charges with their ground state (11 atoms, 108 k-points, further k-points of its own for the field's response): 9 s on 16 vCPUs (AMD EPYC).", "The learned potential PET-OMAD, relaxation, and quasi-harmonic phonons in supercells (11-atom unit cell): 82 s on 4 vCPUs (AMD EPYC).", "Our DFT code, r²SCAN single point with band energies (11 atoms, 108 k-points, bands at 6 k-points): 4 s on 4 vCPUs (AMD EPYC)."]}}